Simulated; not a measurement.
{"formula": "SbClF3", "space_group": "Pm", "property": "effective masses", "method": {"name": "r²SCAN+rVV10 without spin–orbit coupling or phonons, as the bare bands' conductivity masses, averaged over each edge's carriers at 300 K", "program": "The DFT code and BoltzTraP2 26.3.1", "known_error": "In our tests against HSE06 with spin–orbit coupling, r²SCAN's mean masses were 8% off for the electrons of 12 semiconductors and 13% off for the holes of nine, which were mostly too light."}, "notes": ["A carrier's mass is the harmonic mean over directions.", "The distance to the next band is the least at one k-point, among the states within 0.1 eV of the edge.", "Coordinates of k are in the reciprocal axes of the conventional cell.", "The remaining notes are on the crystal's structure and ground state.", "The gap of a halide in r²SCAN+rVV10 is typically 25 to 35% too narrow, by our tests."], "caution": "The crystal's structure or ground state is in some doubt; see the notes after the results.", "values": {"electron_mass_mₑ": 0.87, "electron_masses_by_direction_mₑ": {"along b": 0.53, "at 23° from [101]": 0.75, "at 14° from [10−1]": 4.4}, "electron_density_of_states_mass_mₑ": 1.2, "effective_density_of_conduction_states_at_300_K_per_cm3": 3.2e+19, "conduction_bottom_at": "zone-boundary point k = (0, 0.5, 0)", "distance_to_the_next_conduction_band_eV": 2.23, "hole_mass_mₑ": 1.5, "hole_masses_by_direction_mₑ": {"at 12° from c": 0.56, "along b": 7.5, "at 12° from the normal to the bc plane": 9.3}, "hole_density_of_states_mass_mₑ": 3.2, "effective_density_of_valence_states_at_300_K_per_cm3": 1.4e+20, "valence_top_at": "zone-boundary point k = (0, 0.5, 0.5)", "distance_to_the_next_valence_band_eV": 0.41}, "structure": {"cell": {"a": 4.858, "b": 6.848, "c": 5.658, "beta": 98.77}, "sites": [["Sb", "1a", 0, 0, 0], ["Sb", "1b", 0.5151, 0.5, 0.0905], ["Cl", "1a", 0.2693, 0, 0.3668], ["Cl", "1b", 0.6822, 0.5, 0.5004], ["F", "1a", 0.7671, 0, 0.7061], ["F", "1b", 0.1438, 0.5, 0.172], ["F", "2c", 0.2167, 0.2014, 0.8821], ["F", "2c", 0.7522, 0.1938, 0.1048]], "relaxed_in": "r²SCAN+rVV10", "starting_structure": "a calculated one from the Alexandria database"}, "ground_state": {"method": "r²SCAN+rVV10", "program": "dft", "energy_above_hull_meV_per_atom": 49, "magnetic_order": "none"}, "notes_on_the_results": {"notes": ["The remaining notes are on the crystal's structure and ground state.", "Started from a learned potential's guess instead, DFT relaxes the crystal into another form, with space group Pm and 19.25 Å³ per atom, which is 17 meV per atom lower, and which the energy above the hull doesn't count."]}, "run_times": {"this_property": ["r²SCAN+rVV10 single point with band energies, 5 runs (10 atoms, 60 k-points): from 5 s (bands at 262 k-points) to 18 s (bands at 92 k-points) on 16 vCPUs, summing to 46 s.", "BoltzTraP2, band interpolation and Boltzmann transport (10 atoms, 2 bands, 602 irreducible k-points): 9 s on 4 vCPUs (Intel Xeon).", "Together these used 13 vCPU-minutes."]}}